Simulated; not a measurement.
{"formula": "Ca3Ir4Si4", "space_group": "I-43m", "property": "electric field gradients and quadrupole couplings", "method": {"name": "r²SCAN", "program": "dft", "known_error": "These runs use's own PAW data, which differ from the ground state's."}, "notes": ["The gradients are for atoms at rest. Vzz is the tensor's principal value of largest size. A coupling is the size of eQVzz/h, for the isotope's tabulated quadrupole moment Q (Stone, IAEA, INDC(NDS)-0833, 2021).", "Spin–orbit coupling is left out, which can move the gradients at and beside Ir. In our tests it moved some heavy elements' by next to nothing, and Bi's in Bi₂Se₃ by over half."], "caution": "Some of these results are doubtful; see the notes after them.", "values": {"sites": {"Ca": {"Vzz_1e21_V_per_m2": -6.95, "asymmetry": 0.0, "isotope": "43Ca", "quadrupole_coupling_size_MHz": 6.86, "highest_NQR_line_MHz": 1.47}, "Ir": {"Vzz_1e21_V_per_m2": -7.14, "asymmetry": 0.0, "Vzz_axis": "along ⟨111⟩ (towards a neighbouring Si)", "isotope": "191Ir", "quadrupole_coupling_size_MHz": 141, "highest_NQR_line_MHz": 70.5}, "Si": {"Vzz_1e21_V_per_m2": -5.76, "asymmetry": 0.0}}}, "structure": {"cell": {"a": 7.421}, "sites": [["Ca", "6b", 0, 0.5, 0.5], ["Ir", "8c", 0.139, 0.139, 0.139], ["Si", "8c", 0.3167, 0.3167, 0.3167]], "relaxed_in": "r²SCAN", "starting_structure": "a measured one from the Crystallography Open Database"}, "ground_state": {"method": "r²SCAN", "program": "dft", "energy_above_hull_meV_per_atom": 0, "magnetic_order": "none"}, "notes_on_the_results": {"notes": ["Among the atoms of Ir, Vzz lies along 4 different directions.", "By Löwdin's projections in the DFT code, Ir's d orbitals hold 8.15 electrons, and dxy + dx²−y² − (dxz + dyz)/2 − dz² is +0.05, with z along the axis of Vzz. These counts move charge from anions to cations, so they compare only between sites with like neighbours, and to about 0.03 electron. A positive imbalance makes Vzz more positive, but uneven p orbitals, which aren't counted, often outweigh it.", "The gradient at Ir is less sure than the known error says.", "At Ca and Si, a coarser mesh of k-points may change the gradient by up to a quarter, or by 0.04 × 10²¹ V/m² where it is small."]}, "run_times": {"this_property": ["r²SCAN single point with electric field gradients (11 atoms, 10×10×10 k-mesh): 49 s on 4 vCPUs (Intel Xeon).", "r²SCAN single point with electric field gradients on a coarser k-mesh as a check (11 atoms, 8×8×8 k-mesh): 15 s on 4 vCPUs (Intel Xeon).", "r²SCAN single point (11 atoms, 8×8×8 k-mesh): 8 s on 4 vCPUs (AMD EPYC).", "Together these used 4.8 vCPU-minutes."]}}